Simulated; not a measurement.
{"formula": "FeNiSi", "space_group": "P-62m", "property": "magnetic ground state among collinear orders", "method": {"name": "r²SCAN", "program": "dft", "known_error": "On metals of V to Ni other than oxides and halides in our tests, it told rightly whether a magnet has a net moment or is an antiferromagnet in 82 of 96, made strong magnets' net moments 14% too large on average, and gave moments to 13 of 22 that have no magnetic order. Its competing phases and elements may have used any of our builds. Put on one zero, their energies agreed within 0.13 meV per atom in nine of ten, but about one magnetic run in fifty ended in another state."}, "notes": ["The moments are spins alone, and a site's is that within a sphere whose radius is about 0.4 of its atom's shortest bond.", "A label such as Si1 counts that element's sites, in the structure's order.", "r²SCAN puts the magnetic metals Cr, Fe and Co too low in energy beside many of their compounds, so one that has been made can seem unstable, most of all where that element is among its competing phases.", "Plain r²SCAN's moments in the antiferromagnetic metals that we tested were about right where the measured ones are large, but 1 to 2 μB too high where those are about 2 μB or less. Plain r²SCAN also gives moments, small or large, to many metals that have no magnetic order."], "caution": "Some of these results are doubtful; see the notes after them.", "structure": {"cell": {"a": 5.886, "c": 3.461}, "sites": [["Fe", "3f", 0.4098, 0, 0], ["Ni", "3g", 0.7491, 0, 0.5], ["Si", "1a", 0, 0, 0], ["Si", "2d", "1/3", "2/3", 0.5]], "relaxed_in": "r²SCAN", "starting_structure": "a calculated one from the Open Quantum Materials Database"}, "values": {"magnetic_order": "antiferromagnetic", "kind_of_order_is_decided_in_this_method": true, "net_moment_μB_per_formula_unit": 0.0, "site_moments_μB": {"Fe": [2.55, -2.55], "Si1": [0.05, -0.05]}, "list_of_orders": [{"order": "parallel spins", "energy_meV_per_magnetic_atom": 0}, {"order": "the ground state's order (spins opposed in none of the Fe–Fe pairs at 3.10 Å, all at 3.39 Å and none at 4.19 Å)", "energy_meV_per_magnetic_atom": 4.1}, {"order": "spins opposed in 1/3 of the Fe–Fe pairs at 3.10 Å, none at 3.39 Å and 2/3 at 4.19 Å", "energy_meV_per_magnetic_atom": 9.0}, {"order": "spins opposed in 2/3 of the Fe–Fe pairs at 3.10 Å, none at 3.39 Å and 2/3 at 4.19 Å", "energy_meV_per_magnetic_atom": 28}]}, "ground_state": {"method": "r²SCAN", "program": "dft", "energy_above_hull_meV_per_atom": 35}, "notes_on_the_results": {"notes": ["By their coarse meshes of k-points, the list's energies can be several meV off.", "Spins are parallel out to 3.08 Å, and opposed in all of the Fe–Fe pairs at 3.46 Å and in none at 4.18 Å. The spins form alternating (001) layers, 3.5 Å apart.", "This is the lowest state found from 15 collinear starts. The list's distances and energies, per Fe, are from rougher runs with fewer k-points, on the structure relaxed from parallel spins. With the two compared states relaxed and with the full k-points, this state lies 4.2 meV per Fe below parallel spins. The list leaves out further states, from +35 up."]}}